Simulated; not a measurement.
{"material": "Ru2Al3", "structure_type": "Os2Al3 type", "space_group": "I4/mmm (139)", "method": "Plane-wave PAW DFT, on a perfect, fully ordered crystal. r²SCAN, PBEsol and RPBE each relaxed it at 0 K within its space group, and searched its primitive cell for a lower electronic or magnetic state. Each keeps its own lattice. The main method is r²SCAN, whose lattice and moments any further method takes, with no such search. Spin–orbit coupling is left out unless it's named. The linearised Boltzmann equation was solved with harmonic phonons and their couplings from density-functional perturbation theory. It leaves out thermal expansion, anharmonicity, defects, and scattering by other electrons or by spins. A mean resistivity is that of the mean conductivity. A mean free path is the Fermi surface's ρλ over the resistivity, unless it's weighted by the current.", "lab_check": "This method missed its lab check. At room temperature the main method differed from the measured phonon-limited resistivities of 10 compounds by a factor of 1.6 on average (7 too low). Studies of one compound can differ by 70%. It differed from 16 less certain values, most of which include defects' resistance, by a factor of 1.9 on average (15 too low).", "conventional_cell_by_method": {"r²SCAN": {"a_A": 3.0771, "c_A": 14.286}, "PBEsol": {"a_A": 3.0726, "c_A": 14.2563}, "RPBE": {"a_A": 3.1187, "c_A": 14.4558}}, "primitive_cell_in_r²SCAN": {"vectors_A": [[-1.5385, 1.5385, 7.143], [1.5385, -1.5385, 7.143], [1.5385, 1.5385, -7.143]], "fractional_sites": [["Al", 0.0, 0.0, 0.0], ["Al", 0.8061, 0.8061, 0.0], ["Al", 0.1939, 0.1939, 0.0], ["Ru", 0.6058, 0.6058, 0.0], ["Ru", 0.3942, 0.3942, 0.0]]}, "by_method": {"r²SCAN": {"resistivity_uohm_cm": {"295 K": {"along a": 6.26, "along c": 21.0, "mean": 8.17}, "373 K": {"along a": 8.23, "along c": 27.7, "mean": 10.8}, "673 K": {"along a": 15.7, "along c": 52.7, "mean": 20.5}}, "at_295_K": {"mean_free_path_nm": {"along a": 22.0, "along c": 15.1}, "current_weighted_mean_free_path_nm": {"along a": 26.9, "along c": 15.3}}, "on_the_0_K_Fermi_surface": {"electron_phonon_coupling": 0.165, "transport_coupling": {"along a": 0.156, "along c": 0.187}, "log_mean_phonon_meV": 24.6, "squared_plasma_energy_eV2": {"along a": 24.4, "along c": 9.35}}}, "PBEsol": {"resistivity_uohm_cm": {"295 K": {"along a": 6.53, "along c": 21.9, "mean": 8.53}, "373 K": {"along a": 8.63, "along c": 29.0, "mean": 11.3}, "673 K": {"along a": 16.8, "along c": 55.7, "mean": 21.9}}, "at_295_K": {"mean_free_path_nm": {"along a": 20.8, "along c": 14.0}, "current_weighted_mean_free_path_nm": {"along a": 26.1, "along c": 14.3}}, "on_the_0_K_Fermi_surface": {"electron_phonon_coupling": 0.166, "transport_coupling": {"along a": 0.154, "along c": 0.187}, "log_mean_phonon_meV": 23.8, "squared_plasma_energy_eV2": {"along a": 23.4, "along c": 8.98}}}, "RPBE": {"resistivity_uohm_cm": {"295 K": {"along a": 7.19, "along c": 24.9, "mean": 9.42}, "373 K": {"along a": 9.43, "along c": 32.8, "mean": 12.4}, "673 K": {"along a": 18.2, "along c": 62.7, "mean": 23.8}}, "at_295_K": {"mean_free_path_nm": {"along a": 19.6, "along c": 12.9}, "current_weighted_mean_free_path_nm": {"along a": 24.5, "along c": 13.2}}, "on_the_0_K_Fermi_surface": {"electron_phonon_coupling": 0.171, "transport_coupling": {"along a": 0.159, "along c": 0.193}, "log_mean_phonon_meV": 22.8, "squared_plasma_energy_eV2": {"along a": 21.8, "along c": 8.22}}}, "r²SCAN with spin–orbit coupling": {"resistivity_uohm_cm": {"295 K": {"along a": 6.63, "along c": 22.6, "mean": 8.67}, "373 K": {"along a": 8.72, "along c": 30.0, "mean": 11.4}, "673 K": {"along a": 16.7, "along c": 57.4, "mean": 21.9}}, "at_295_K": {"mean_free_path_nm": {"along a": 20.9, "along c": 14.8}, "current_weighted_mean_free_path_nm": {"along a": 25.2, "along c": 14.9}}, "on_the_0_K_Fermi_surface": {"electron_phonon_coupling": 0.166, "transport_coupling": {"along a": 0.159, "along c": 0.187}, "log_mean_phonon_meV": 24.6, "squared_plasma_energy_eV2": {"along a": 23.7, "along c": 8.65}}}}, "mean_resistivity_at_295_K": {"range_across_methods_as_percent_of_their_mean": 14.0, "over_copper's_in_the_same_functional": {"r²SCAN": 4.93, "PBEsol": 5.26, "RPBE": 5.05, "r²SCAN with spin–orbit coupling": 5.23}}, "convergence_in_r²SCAN_at_295_K": {"meshes": {"electrons": [25, 25, 25], "phonons": [5, 5, 5], "scattering": [20, 20, 20]}, "compared_with": "only a scattering mesh of half the divisions", "largest_change_of_the_resistivity_along_an_axis_percent": -0.3}, "run_times": ["r²SCAN relaxation of the crystal, with a search for lower electronic states, in the DFT code (5 atoms): 449 s on 16 vCPUs (AMD EPYC).", "PBEsol relaxation of the crystal, with a search for lower electronic states, in the DFT code (5 atoms): 201 s on 32 vCPUs (AMD EPYC).", "RPBE relaxation of the crystal, with a search for lower electronic states, in the DFT code (5 atoms): 162 s on 32 vCPUs (AMD EPYC).", "r²SCAN phonons and phonon-limited resistivity, in the DFT code, 2 runs (5 atoms): 2,594 to 3,576 s each on 32 vCPUs (AMD EPYC).", "PBEsol phonons and phonon-limited resistivity, in the DFT code, 2 runs (5 atoms): 1,059 to 1,512 s each on 32 vCPUs (AMD EPYC).", "RPBE phonons and phonon-limited resistivity, in the DFT code, 2 runs (5 atoms): 1,323 to 1,628 s each on 32 vCPUs (AMD EPYC).", "phonons and phonon-limited resistivity in the DFT code, with no result as it passed its time limit, 2 runs: 18,004 s each on 32 vCPUs (AMD EPYC).", "r²SCAN with spin–orbit coupling phonons and phonon-limited resistivity, in the DFT code, 2 runs (5 atoms): 579 to 633 s each on one H200."]}